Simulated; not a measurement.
{"formula": "Ca2V2O7", "space_group": "C2/m", "property": "surface energy and band edges", "of": {"face": "(1 1 0)", "termination": "2 O, with Ca at 0.47 Å beneath it as cut"}, "method": {"name": "r²SCAN on a slab, with HSE06 for the band edges that are marked so", "program": "dft", "known_error": "In our tests on ten faces, ionisation energies were on average 0.4 eV off in HSE06 and 0.8 in r²SCAN, and up to 1.1 and 1.7 too low (MgO), and seven faces' affinities 0.3 and 0.4 eV off on average, and up to 0.9 and 1.2; the surface energy is untested."}, "notes": ["The cut breaks 13.9 Ca–O (2.34 to 2.40 Å) bonds per nm², for the two new faces together.", "The slab is bare and stoichiometric. A learned potential (PET-OMat) chose its cut and starting positions, from which r²SCAN relaxed it, with its middle held. A reconstruction may have been missed.", "The remaining notes are on the crystal's structure and ground state.", "In our tests on thirteen oxides of pentavalent V, the gap in r²SCAN was from 13% narrower than the measured one to 30% wider, and more often wider."], "structure": {"cell": {"a": 7.221, "b": 9.262, "c": 4.951, "beta": 102.31}, "sites": [["Ca", "4g", 0, 0.3054, 0], ["V", "4i", 0.225, 0, 0.4105], ["O", "2c", 0, 0, 0.5], ["O", "4i", 0.3864, 0, 0.7123], ["O", "8j", 0.2408, 0.1503, 0.2227]], "relaxed_in": "r²SCAN", "starting_structure": "a calculated one from the Alexandria database", "slab": {"atoms": 33, "thickness_A": 16.8, "surface_cell": {"a": 4.95, "b": 5.87, "gamma": 82.5}}}, "values": {"surface_energy_J_per_m2": 0.63, "ionisation_energy_eV": 7.19, "electron_affinity_eV": 3.59, "ionisation_energy_hse06_eV": 7.93, "electron_affinity_hse06_eV": 3.15, "gap_at_face_eV": 3.61, "tensile_surface_stress_averaged_over_directions_N_per_m": 0.9, "outer_atoms_move_out_from_slab_middle_A": {"O": {"least": -0.11, "greatest": 0.12}}}, "ground_state": {"method": "r²SCAN", "program": "dft", "energy_above_hull_meV_per_atom": 0, "magnetic_order": "none"}, "run_times": {"this_property": ["The learned potential PET-OMat, first guess at the structure, which DFT may not use (11 atoms): 9 s on 4 vCPUs (AMD EPYC).", "The learned potential PET-OMat, screening and relaxations of candidate slabs, 3 runs (at most 128 atoms): from 79 s (1 face) to 11 min (14 faces) on 16 vCPUs (AMD EPYC), summing to 14 min.", "r²SCAN relaxation in a fixed cell, 6 runs (cell with vacuum): from 15 s (22 atoms, 12 k-points, 6 steps) to 67 s (110 atoms, 6 k-points, 6 steps) on 16 vCPUs (AMD EPYC), summing to 2.8 min.", "r²SCAN single point, 7 runs (cell with vacuum): from 8 s (22 atoms, 20 k-points) to 43 s (110 atoms, 9 k-points) on 16 vCPUs, summing to 2.3 min.", "r²SCAN single point, 5 runs: from 7 s (11 atoms, 90 k-points) to 10 s (22 atoms, 45 k-points) on 4 vCPUs (AMD EPYC), summing to 46 s.", "r²SCAN single point with band energies, 3 runs (cell with vacuum): from 30 s (33 atoms, 20 k-points, bands at 38 k-points) to 78 s (110 atoms, 9 k-points, bands at 14 k-points) on 16 vCPUs (AMD EPYC), summing to 2.4 min.", "r²SCAN single point with band energies, 2 runs (11 atoms, bands at 1 k-point): 6 s (36 k-points) and 7 s (54 k-points) on 4 vCPUs (AMD EPYC).", "HSE06 single point with band energies (11 atoms, 36 k-points, bands at 4 k-points): 14 s on 16 vCPUs (AMD EPYC).", "HSE06 single point, 3 runs (cell with vacuum): from 22 s (22 atoms, 9 k-points) to 81 s (66 atoms, 4 k-points) on 16 vCPUs (AMD EPYC), summing to 2.1 min.", "Together these used 6.4 vCPU-hours.", "These runs were for 3 cuts of its faces together."]}}